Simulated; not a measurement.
{"material": "amorphous Ga₀.₆Al₀.₄O₁.₅ on InP", "family": "amorphous insulators on silicon, germanium and other cubic channels", "design": {"channel": "InP", "host": "Ga", "guest": "Al", "share": 0.4, "nitrogen": 0}, "what": "one cell of amorphous Ga₀.₆Al₀.₄O₁.₅", "formula": "Al20Ga30O75", "method": "Quenched from the melt with the learned potential PET-MAD, which also gave the vibrations, and relaxed with its cell in r²SCAN (our DFT code). The gap with vibrations is from one snapshot, so its difference from the gap at rest is noisy. A gap is at Γ. It passes over one filled level for every 20 anions, and up to as many empty ones that are spread over fewer than ten atoms. The optical permittivity is from r²SCAN in VASP.", "check_against_measurements": {"summary": "This method failed its check, against internal photoemission from one group on 12 channels and photoemission from seven groups on silicon. Between channels, a change in the insulator's conduction edge over the channel's valence edge was 0.68 eV off (root mean square), where 0.5 was allowed and predicting no change gives 0.70. A change of insulator was 0.69 eV off for electrons, against 0.64, and 0.87 for holes, against 0.92. Without silica, both were about twice as far off as predicting no change. Against internal photoemission, the conduction edges of insulators other than silica lay 0.5 eV too low on silicon, on average, and 0.5 eV too high on germanium. Barriers for holes were 0.7 eV too high on average, and Al₂O₃'s and HfO₂'s on silicon 0.9 to 2.3 eV too high. Nine of the alloy channels weren't compared, SiGe among them. The channel's gap, which the barrier for electrons subtracts, is unchecked, as are the density, the permittivity and the bonds.", "properties": {}}, "caveats": ["By our own rule, a cell is partly crystallised if its cations' strongest Bragg peak is over half a perfect crystal's. Glassy ones have 0.15 to 0.4 of it, and some lie between.", "The hybrid's gaps of these glasses can miss those of real films by about 2 eV either way. Silica's is 9.9 eV against a measured 8.9 (Afanas'ev and Stesmans, 2000)."], "quench_ps": 14.4, "partly_crystallised": false, "density_g_cm3": 4.044, "optical_permittivity_zz": 2.996, "gap_ev": {"r2scan": 3.037, "hse06": 4.165, "dielectric_dependent_pbe0": 5.736, "dielectric_dependent_pbe0_with_vibrations": 5.477}, "cations": {"Al": {"anions_around": 4.65, "median_bond_angstrom": 1.819}, "Ga": {"anions_around": 4.333, "median_bond_angstrom": 1.88}}, "largest_force_left_ev_angstrom": 0.038, "structure_from_learned_potential": {"lattice_angstrom": [[11.63, 0.0, 0.0], [0.0, 11.63, 0.0], [0.0, 0.0, 11.63]], "sites_fractional": [["O", 0.9514, 0.4438, 0.6715], ["O", 0.9992, 0.1209, 0.0698], ["O", 0.6622, 0.9084, 0.287], ["O", 0.5775, 0.0012, 0.5879], ["Ga", 0.3885, 0.6719, 0.4137], ["Ga", 0.0278, 0.1977, 0.5446], ["Al", 0.1544, 0.6213, 0.0409], ["Ga", 0.7007, 0.4094, 0.9463], ["O", 0.4255, 0.436, 0.204], ["O", 0.3357, 0.9271, 0.9158], ["Ga", 0.711, 0.6738, 0.0836], ["Ga", 0.8741, 0.2186, 0.0109], ["Ga", 0.4657, 0.7548, 0.157], ["O", 0.0728, 0.8925, 0.7848], ["O", 0.0935, 0.4467, 0.2448], ["O", 0.7182, 0.2553, 0.011], ["O", 0.571, 0.6406, 0.6289], ["Al", 0.6254, 0.3778, 0.6656], ["Ga", 0.9745, 0.8184, 0.9042], ["Al", 0.0988, 0.4399, 0.6208], ["O", 0.8632, 0.929, 0.8644], ["Ga", 0.3492, 0.1713, 0.1256], ["Al", 0.4213, 0.4198, 0.3534], ["Al", 0.7505, 0.908, 0.1605], ["O", 0.033, 0.1198, 0.4126], ["Al", 0.1175, 0.4462, 0.396], ["Ga", 0.1238, 0.6464, 0.7635], ["Al", 0.9315, 0.7338, 0.1793], ["O", 0.5769, 0.6264, 0.1584], ["O", 0.8644, 0.4189, 0.8897], ["O", 0.4796, 0.4187, 0.6316], ["O", 0.0142, 0.0655, 0.6517], ["O", 0.744, 0.5625, 0.979], ["Al", 0.6204, 0.0256, 0.7332], ["O", 0.1207, 0.9214, 0.2468], ["Ga", 0.4644, 0.3907, 0.8634], ["O", 0.6377, 0.866, 0.7559], ["O", 0.2248, 0.1083, 0.8482], ["Al", 0.6223, 0.1308, 0.0092], ["Ga", 0.1104, 0.9324, 0.6334], ["O", 0.3442, 0.6424, 0.5606], ["O", 0.769, 0.7471, 0.2171], ["O", 0.3823, 0.7229, 0.7543], ["Ga", 0.5484, 0.0192, 0.2274], ["Ga", 0.0365, 0.9766, 0.1234], ["Ga", 0.9011, 0.0568, 0.7666], ["Ga", 0.6258, 0.5613, 0.5011], ["O", 0.4322, 0.8489, 0.5688], ["Ga", 0.9744, 0.3369, 0.8052], ["O", 0.1548, 0.7433, 0.6366], ["O", 0.9763, 0.6735, 0.8203], ["O", 0.763, 0.0743, 0.6921], ["O", 0.4788, 0.9141, 0.1271], ["O", 0.8982, 0.7227, 0.019], ["O", 0.089, 0.8973, 0.9956], ["O", 0.103, 0.5558, 0.5022], ["O", 0.7194, 0.6251, 0.3943], ["O", 0.3028, 0.7893, 0.148], ["Ga", 0.2544, 0.433, 0.1968], ["O", 0.4684, 0.0563, 0.7509], ["Ga", 0.4605, 0.2657, 0.5693], ["Al", 0.3579, 0.6598, 0.8868], ["Ga", 0.8729, 0.5921, 0.3581], ["O", 0.4941, 0.7484, 0.3216], ["O", 0.6171, 0.2402, 0.6068], ["O", 0.9119, 0.4566, 0.4201], ["O", 0.678, 0.0492, 0.1251], ["Al", 0.1841, 0.7837, 0.2393], ["O", 0.4924, 0.535, 0.4174], ["O", 0.2714, 0.4459, 0.3596], ["O", 0.1039, 0.3388, 0.5013], ["O", 0.44, 0.6678, 0.0112], ["O", 0.27, 0.9402, 0.6622], ["O", 0.7393, 0.0775, 0.4275], ["Ga", 0.1835, 0.9568, 0.8764], ["O", 0.0879, 0.7071, 0.1516], ["O", 0.1038, 0.3162, 0.922], ["O", 0.2739, 0.5405, 0.0857], ["Ga", 0.3281, 0.9278, 0.0744], ["Al", 0.4139, 0.0004, 0.615], ["O", 0.7195, 0.453, 0.5762], ["O", 0.9767, 0.7135, 0.3577], ["Al", 0.4693, 0.5314, 0.0913], ["O", 0.1757, 0.5049, 0.7309], ["O", 0.2469, 0.0597, 0.088], ["O", 0.0979, 0.2866, 0.7018], ["O", 0.4615, 0.1592, 0.2288], ["Ga", 0.7507, 0.1555, 0.555], ["Al", 0.4023, 0.1349, 0.3818], ["Al", 0.981, 0.4655, 0.1477], ["O", 0.6882, 0.8292, 0.0334], ["Ga", 0.1389, 0.0149, 0.3786], ["Al", 0.6574, 0.7593, 0.3401], ["Al", 0.4301, 0.5817, 0.6735], ["Al", 0.6348, 0.9736, 0.4452], ["O", 0.888, 0.571, 0.1982], ["O", 0.9035, 0.8994, 0.1612], ["O", 0.6212, 0.3733, 0.8121], ["Ga", 0.709, 0.8946, 0.8945], ["Al", 0.3095, 0.785, 0.6373], ["O", 0.2372, 0.7182, 0.3657], ["O", 0.365, 0.2761, 0.8241], ["Ga", 0.3838, 0.0921, 0.8742], ["O", 0.108, 0.8877, 0.4812], ["O", 0.2366, 0.2857, 0.1308], ["O", 0.4495, 0.2863, 0.4125], ["O", 0.2715, 0.0832, 0.3398], ["O", 0.8732, 0.2563, 0.5646], ["Al", 0.8656, 0.4074, 0.5522], ["Ga", 0.2069, 0.2632, 0.814], ["O", 0.4666, 0.1498, 0.0005], ["O", 0.6618, 0.8237, 0.4826], ["O", 0.3789, 0.134, 0.5467], ["Ga", 0.1045, 0.7159, 0.4704], ["O", 0.4078, 0.5289, 0.8181], ["O", 0.5042, 0.0207, 0.3813], ["Ga", 0.905, 0.576, 0.932], ["Ga", 0.0959, 0.2502, 0.0665], ["Ga", 0.5801, 0.8052, 0.6183], ["O", 0.2054, 0.6768, 0.9065], ["O", 0.6519, 0.0458, 0.8883], ["O", 0.9106, 0.1915, 0.8557], ["O", 0.0354, 0.5281, 0.0191], ["O", 0.951, 0.3239, 0.1056], ["O", 0.536, 0.4286, 0.0008]]}, "structure_after_r2scan": {"lattice_angstrom": [[11.208, -0.016, 0.273], [-0.016, 11.51, 0.153], [0.273, 0.153, 12.203]], "sites_fractional": [["O", 0.9581, 0.4464, 0.6714], ["O", 0.9955, 0.1187, 0.0664], ["O", 0.6796, 0.924, 0.2822], ["O", 0.5871, 0.022, 0.5844], ["Ga", 0.3979, 0.665, 0.4179], ["Ga", 0.0189, 0.1896, 0.5334], ["Al", 0.1554, 0.6206, 0.0459], ["Ga", 0.6943, 0.4112, 0.944], ["O", 0.4241, 0.4317, 0.2036], ["O", 0.3464, 0.9181, 0.9215], ["Ga", 0.6733, 0.6758, 0.0744], ["Ga", 0.872, 0.2155, 0.0088], ["Ga", 0.453, 0.7607, 0.1963], ["O", 0.0858, 0.8848, 0.7823], ["O", 0.0838, 0.4422, 0.2533], ["O", 0.7131, 0.2529, 0.998], ["O", 0.5816, 0.6435, 0.6171], ["Al", 0.6118, 0.3953, 0.6672], ["Ga", 0.9786, 0.817, 0.8947], ["Al", 0.1135, 0.4348, 0.6223], ["O", 0.8653, 0.9273, 0.8519], ["Ga", 0.3033, 0.1398, 0.1845], ["Al", 0.4255, 0.4186, 0.3454], ["Al", 0.7474, 0.9075, 0.1446], ["O", 0.0203, 0.1167, 0.4077], ["Al", 0.1062, 0.439, 0.4024], ["Ga", 0.1414, 0.6532, 0.7656], ["Al", 0.9165, 0.7309, 0.1451], ["O", 0.5428, 0.6289, 0.1639], ["O", 0.8649, 0.4232, 0.8881], ["O", 0.4573, 0.4216, 0.6284], ["O", 0.0203, 0.0695, 0.6499], ["O", 0.7401, 0.5565, 0.9971], ["Al", 0.622, 0.0273, 0.7288], ["O", 0.1086, 0.9153, 0.2537], ["Ga", 0.4625, 0.3904, 0.873], ["O", 0.6425, 0.8672, 0.7453], ["O", 0.2267, 0.1018, 0.8571], ["Al", 0.6191, 0.1238, 0.9977], ["Ga", 0.1144, 0.9326, 0.633], ["O", 0.3478, 0.6512, 0.5584], ["O", 0.75, 0.7472, 0.1966], ["O", 0.3479, 0.7118, 0.7492], ["Ga", 0.5532, 0.0267, 0.2277], ["Ga", 0.0524, 0.972, 0.1155], ["Ga", 0.9011, 0.0644, 0.7652], ["Ga", 0.6331, 0.5694, 0.4947], ["O", 0.4485, 0.8572, 0.578], ["Ga", 0.9751, 0.3403, 0.8039], ["O", 0.1519, 0.7468, 0.6323], ["O", 0.9855, 0.665, 0.8202], ["O", 0.7661, 0.0853, 0.6897], ["O", 0.4736, 0.9139, 0.1473], ["O", 0.896, 0.7212, 0.0021], ["O", 0.09, 0.8922, 0.9867], ["O", 0.1204, 0.5446, 0.5081], ["O", 0.7385, 0.6418, 0.3951], ["O", 0.2938, 0.7781, 0.16], ["Ga", 0.2505, 0.4217, 0.2047], ["O", 0.4662, 0.0586, 0.7481], ["Ga", 0.4557, 0.2717, 0.5616], ["Al", 0.365, 0.6577, 0.8815], ["Ga", 0.896, 0.6012, 0.3575], ["O", 0.5083, 0.7574, 0.3389], ["O", 0.6079, 0.255, 0.6132], ["O", 0.9293, 0.4638, 0.4276], ["O", 0.6799, 0.0479, 0.1103], ["Al", 0.1566, 0.7666, 0.2574], ["O", 0.4996, 0.5307, 0.412], ["O", 0.2672, 0.4336, 0.3594], ["O", 0.1059, 0.3287, 0.5106], ["O", 0.4508, 0.6622, 0.9915], ["O", 0.2749, 0.943, 0.6621], ["O", 0.7415, 0.1048, 0.4273], ["Ga", 0.1945, 0.9463, 0.8721], ["O", 0.0792, 0.7082, 0.147], ["O", 0.1055, 0.3193, 0.9283], ["O", 0.2743, 0.5339, 0.0923], ["Ga", 0.3315, 0.9124, 0.0713], ["Al", 0.4202, 0.0083, 0.6172], ["O", 0.7199, 0.458, 0.5725], ["O", 0.0191, 0.7089, 0.3652], ["Al", 0.4467, 0.5338, 0.0851], ["O", 0.2098, 0.5182, 0.7056], ["O", 0.2298, 0.036, 0.0994], ["O", 0.1154, 0.3032, 0.7173], ["O", 0.4544, 0.1589, 0.2288], ["Ga", 0.7389, 0.166, 0.5579], ["Al", 0.4055, 0.1389, 0.3848], ["Al", 0.9736, 0.4626, 0.1558], ["O", 0.6804, 0.8302, 0.0203], ["Ga", 0.1261, 0.0071, 0.3754], ["Al", 0.6726, 0.7763, 0.3411], ["Al", 0.371, 0.5562, 0.6768], ["Al", 0.6426, 0.9905, 0.4437], ["O", 0.8895, 0.5789, 0.2076], ["O", 0.9054, 0.8927, 0.1426], ["O", 0.6218, 0.3889, 0.8078], ["Ga", 0.7049, 0.8898, 0.8827], ["Al", 0.3163, 0.7905, 0.6314], ["O", 0.2503, 0.7134, 0.3664], ["O", 0.3728, 0.2711, 0.8305], ["Ga", 0.3934, 0.0955, 0.8785], ["O", 0.1249, 0.8924, 0.4857], ["O", 0.2207, 0.2738, 0.1456], ["O", 0.4593, 0.2869, 0.4097], ["O", 0.264, 0.0968, 0.3349], ["O", 0.8717, 0.2623, 0.5667], ["Al", 0.8724, 0.4144, 0.5578], ["Ga", 0.2106, 0.2579, 0.8264], ["O", 0.4653, 0.1355, 0.0009], ["O", 0.679, 0.8418, 0.4766], ["O", 0.3741, 0.1355, 0.5406], ["Ga", 0.1264, 0.7059, 0.4833], ["O", 0.4053, 0.5243, 0.8175], ["O", 0.5065, 0.0221, 0.3807], ["Ga", 0.9078, 0.5722, 0.9357], ["Ga", 0.0886, 0.2542, 0.0663], ["Ga", 0.5986, 0.8022, 0.6113], ["O", 0.2059, 0.6664, 0.9123], ["O", 0.6508, 0.0425, 0.8785], ["O", 0.9142, 0.1922, 0.8555], ["O", 0.032, 0.5263, 0.0305], ["O", 0.937, 0.3247, 0.1064], ["O", 0.5272, 0.4273, 0.0021]]}, "run_times": ["r²SCAN and HSE06 on the channel's crystal in our DFT code (8 atoms): 28 s on 16 vCPUs (AMD EPYC).", "melt, quench and vibrations of the glass with PET-MAD, 6 runs (125 atoms): 1,431 to 3,516 s each on 4 vCPUs (AMD EPYC, Intel Xeon).", "r²SCAN relaxation of the glass in our DFT code, 6 runs (125 atoms): 185 to 654 s each on 16 vCPUs (AMD EPYC, Intel Xeon).", "levels of the glass in our DFT code, once with HSE06 and twice with dielectric-dependent PBE0, 6 runs (125 atoms): 289 to 630 s each on 16 vCPUs (AMD EPYC, Intel Xeon).", "melt and quench of the insulator on the channel with PET-MAD, 10 runs (270 atoms): 1,260 to 2,231 s each on 16 vCPUs (AMD EPYC).", "r²SCAN relaxation of the stack in our DFT code, 10 runs (270 atoms): 179 to 487 s each on 16 vCPUs (AMD EPYC, Intel Xeon)."]}